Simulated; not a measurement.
{"material": "LaGa₀.₇₅Sc₀.₂₅O₃/K₀.₅Na₀.₅TaO₃ on SrTiO₃(001)", "family": "junctions of perovskite oxides", "design": {"substrate": "SrTiO3", "face": "001", "first": "LaGa0.75Sc0.25O3", "second": "K0.5Na0.5TaO3"}, "junction": "LaGa₀.₇₅Sc₀.₂₅O₃/K₀.₅Na₀.₅TaO₃ on SrTiO₃(001)", "structure": "perovskite", "substrate": "SrTiO₃", "face": "(001)", "method": {"program": "dft", "version": "0.2.0 for most permittivities and relaxations of superlattices", "settings": "PAW at 520 eV. Each layer is relaxed in r²SCAN as a strained bulk crystal. Its band edges are those of a dielectric-dependent hybrid, which is PBE0 with its share of exact exchange set once to the inverse of the layer's electronic permittivity in r²SCAN. r²SCAN adds the shifts from a finer k-mesh and from spin–orbit coupling. The potentials at the atoms of an r²SCAN superlattice line up the two layers, whose middles are held while the interfaces relax, and the barriers are the mean of its two interfaces'."}, "check_against_measurements": {"summary": "The barrier for holes was compared with five measured junctions (Schafranek et al., 2011; Treske et al., 2015; Baniecki et al., 2017; Kim et al., 2019; Hoffmann et al., 2026), which are too few for a verdict. Two of the five are photoemission values that their authors think 0.3 and 0.4 eV too small, and two more junctions were left out since laboratories disagree. Its mean error was 0.58 eV in a value, more than the measured values' mean size of 0.34 eV, and 0.43 eV in a change between two junctions, which beats predicting no change (0.73 eV) only through one of the five. Two barriers calculated as 1.1 eV were measured as 0.16 and 0.30 eV, and one calculated as −0.54 eV as 0.15 eV. HSE06, which hadn't been chosen beforehand, did better on the same five, with 0.37 eV in a value and 0.16 eV in a change. The barrier for electrons did worse than predicting no change, with a mean error of 1.2 eV on six junctions, whose values were derived from valence offsets and gaps, or from tunnelling fits that their authors call underestimates (Kim et al., 2017 and 2019; Cho et al., 2021). Alloys and the gaps are unchecked.", "properties": {"barrier for holes": {"bar": "missed, with too few cases, an error in a change of 0.43 eV, against a bar of 0.35 and 0.73 for predicting no change, and an error in a value of 0.58 eV, against a bar of 0.17", "least_change_taken_as_resolved": "0.75 eV"}}, "failed": {"barrier for electrons": "an error in a change of 0.83 eV, against a bar of 0.13 and 0.27 for predicting no change"}}, "warnings": "An alloy is one small ordered cell, the interfaces are undoped, and the atoms don't vibrate. Whether a layer could be grown, or would relax its strain, separate or take another structure, is untested. Each bulk layer keeps a centre of inversion, so a ferroelectric is calculated unpolarised. The superlattice's free planes can polarise. In five junctions with a titanate, barring their moves in the plane changed the r²SCAN line-up by up to 0.05 eV. Relaxed in the DFT code's r²SCAN, eleven alloys' lattice constants lay from 0.1% below to 0.8% above the interpolated ones, so an alloy's strains can be out by that much. Two B cations in equal amounts are in rock-salt order, whose gap may be far from a random alloy's. The layers share an AO plane at one interface and a BO₂ plane at the other, and the barriers are the mean of the two. Those planes leave no charge even where the cations' valences differ, so any electron gas is left out.", "definitions": "The barrier for electrons is the second layer's conduction edge less the first's, and that for holes is the first's valence edge less the second's. Of the four methods, the last is the result, and the only one that the check against measurements speaks of. The substrate only sets the lattice in the plane. Strain is positive under tension, against a lattice that in an alloy is interpolated linearly between calculated ones.", "barriers_from_the_first_layer_into_the_second_eV": {"r²SCAN": {"electrons": -2.38, "holes": 0.2}, "HSE06": {"electrons": -2.53, "holes": 0.145}, "dielectric-dependent hybrid": {"electrons": -2.51, "holes": 0.111}, "that hybrid with spin–orbit coupling": {"electrons": -2.663, "holes": 0.121}}, "calculated_alignment": "staggered (type II)", "layers": [{"material": "LaGa₀.₇₅Sc₀.₂₅O₃", "is_an_ordered_model_of_an_alloy": true, "strains_along_the_cell_vectors_in_the_plane_percent": [-0.74, -0.74], "principal_strains_in_the_plane_percent": [-0.74, -0.74], "strain_along_the_growth_percent": 0.75, "mean_bonds_A": {"Ga–O": 1.985, "Sc–O": 2.064}, "mean_B_O_B_angles_degrees": {"in the plane": 156.5, "across the plane": 156.6}, "electronic_permittivity_r2scan": 4.63, "share_of_exact_exchange": 0.216, "orbitals_of_the_edges_r2scan": {"valence": {"O 2p": 0.956, "Ga 3d": 0.008, "La 5p": 0.02, "La 5d": 0.01}, "conduction": {"O 2s": 0.01, "O 2p": 0.025, "Ga 4p": 0.006, "Sc 3d": 0.27, "La 5d": 0.172, "La 4f": 0.516}}, "gap_eV": {"r²SCAN": 4.984, "HSE06": 6.146, "dielectric-dependent hybrid": 6.548, "that hybrid with spin–orbit coupling": 6.551}, "structure_before_relaxing_A": {"symbols": ["O", "O", "O", "O", "O", "O", "O", "O", "O", "O", "O", "O", "Ga", "Ga", "Ga", "Sc", "La", "La", "La", "La"], "cell": [[5.524, 0.0, 0.0], [0.0, 5.524, 0.0], [0.0, 0.0, 7.904996]], "positions": [[1.2429, 1.5191, -0.197627], [4.0049, 1.2429, 0.197627], [1.5191, 4.2811, -0.197627], [4.2811, 4.0049, 0.197627], [0.276197, 0.0, 1.976249], [2.485803, 2.762, 1.976249], [1.2429, 1.5191, 4.150125], [4.0049, 1.2429, 3.75487], [1.5191, 4.2811, 4.150125], [4.2811, 4.0049, 3.75487], [-0.276197, 0.0, 5.928747], [3.038197, 2.762, 5.928747], [0.0, 0.0, 0.0], [2.762, 2.762, 0.0], [0.0, 0.0, 3.952498], [2.762, 2.762, 3.952498], [2.762, 0.0, 1.976249], [0.0, 2.762, 1.976249], [2.762, 0.0, 5.928747], [0.0, 2.762, 5.928747]]}, "structure_after_relaxing_A": {"symbols": ["O", "O", "O", "O", "O", "O", "O", "O", "O", "O", "O", "O", "Ga", "Ga", "Ga", "Sc", "La", "La", "La", "La"], "cell": [[5.524, 0.0, 0.0], [0.0, 5.524, 0.0], [-0.01884, 0.002171, 7.92916]], "positions": [[1.219256, 1.524451, 7.613356], [4.005098, 1.235684, 0.313779], [1.500062, 4.290488, 7.615381], [4.285904, 4.001721, 0.315804], [0.414909, 0.075208, 1.954604], [2.366852, 2.822331, 1.920895], [1.109223, 1.56937, 4.272608], [3.959804, 1.127222, 3.650127], [1.545356, 4.398949, 4.279032], [4.395937, 3.956801, 3.656551], [5.090251, -0.073036, 5.974555], [3.138308, 2.703841, 6.008265], [0.0, 0.0, 0.0], [2.762, 2.762, 0.0], [-0.00942, 0.001086, 3.96458], [2.75258, 2.763086, 3.96458], [2.80021, -0.137087, 1.942554], [-0.035494, 2.604948, 1.951066], [2.70495, 0.139258, 5.986605], [0.016654, 2.921223, 5.978093]]}}, {"material": "K₀.₅Na₀.₅TaO₃", "is_an_ordered_model_of_an_alloy": true, "strains_along_the_cell_vectors_in_the_plane_percent": [-0.77, -0.77], "principal_strains_in_the_plane_percent": [-0.77, -0.77], "strain_along_the_growth_percent": 1.34, "mean_bonds_A": {"Ta–O": 1.974}, "mean_B_O_B_angles_degrees": {"in the plane": 168.3, "across the plane": 180.0}, "electronic_permittivity_r2scan": 4.78, "share_of_exact_exchange": 0.209, "orbitals_of_the_edges_r2scan": {"valence": {"O 2p": 0.999}, "conduction": {"O 2p": 0.012, "Ta 5d": 0.988}}, "gap_eV": {"r²SCAN": 2.805, "HSE06": 3.76, "dielectric-dependent hybrid": 4.149, "that hybrid with spin–orbit coupling": 4.009}, "structure_before_relaxing_A": {"symbols": ["O", "O", "O", "O", "O", "O", "O", "O", "O", "O", "O", "O", "Ta", "Ta", "Ta", "Ta", "K", "Na", "K", "Na"], "cell": [[5.524, 0.0, 0.0], [0.0, 5.524, 0.0], [0.0, 0.0, 7.909714]], "positions": [[1.2429, 1.5191, -0.197741], [4.0049, 1.2429, 0.197741], [1.5191, 4.2811, -0.197741], [4.2811, 4.0049, 0.197741], [0.276203, 0.0, 1.977429], [2.485797, 2.762, 1.977429], [1.5191, 1.2429, 4.152598], [4.2811, 1.5191, 3.757116], [1.2429, 4.0049, 4.152598], [4.0049, 4.2811, 3.757116], [-0.276203, 0.0, 5.932286], [3.038203, 2.762, 5.932286], [0.0, 0.0, 0.0], [2.762, 2.762, 0.0], [0.0, 0.0, 3.954857], [2.762, 2.762, 3.954857], [2.762, 0.0, 1.977429], [0.0, 2.762, 1.977429], [2.762, 0.0, 5.932286], [0.0, 2.762, 5.932286]]}, "structure_after_relaxing_A": {"symbols": ["O", "O", "O", "O", "O", "O", "O", "O", "O", "O", "O", "O", "Ta", "Ta", "Ta", "Ta", "K", "Na", "K", "Na"], "cell": [[5.524, 0.0, 0.0], [0.0, 5.524, 0.0], [0.0, -4e-05, 7.978553]], "positions": [[1.226007, 1.535953, 7.9787], [4.015701, 1.253702, -0.0001], [1.508299, 4.270257, 7.978653], [4.297993, 3.988006, -0.000147], [-0.000165, -1e-05, 1.994638], [2.762197, 2.76199, 1.994638], [1.508299, 1.253682, 3.989176], [4.297993, 1.535973, 3.989424], [1.226007, 3.987986, 3.989129], [4.015701, 4.270278, 3.989376], [5.524165, -3e-05, 5.983914], [2.761803, 2.76197, 5.983914], [0.0, 0.0, -0.0], [2.762, 2.762, -0.0], [0.0, -2e-05, 3.989276], [2.762, 2.76198, 3.989276], [2.761964, -1e-05, 1.994638], [-5e-05, 2.76199, 1.994638], [2.762036, -3e-05, 5.983914], [5e-05, 2.76197, 5.983914]]}}], "superlattice": {"thicknesses_A": {"K₀.₅Na₀.₅TaO₃": 21.9, "LaGa₀.₇₅Sc₀.₂₅O₃": 25.8}, "atoms_held": [1, 3, 6, 8, 11, 14, 17, 20, 23, 26, 29, 31, 34, 36, 39, 42, 45, 48, 51, 53, 56, 59, 63, 66, 70, 73, 76, 79, 82, 85, 89, 92, 95, 98, 102, 105, 108, 111, 115, 118], "structure_before_relaxing_A": {"symbols": ["O", "O", "O", "O", "O", "O", "O", "O", "O", "O", "O", "O", "O", "O", "O", "O", "O", "O", "O", "O", "O", "O", "O", "O", "O", "O", "O", "O", "O", "O", "O", "O", "O", "Ta", "Ta", "Ta", "Ta", "Ta", "Ta", "Ta", "Ta", "Ta", "Ta", "Ta", "K", "K", "K", "Na", "Na", "Na", "K", "K", "Na", "Na", "Na", "O", "O", "O", "O", "O", "O", "O", "O", "O", "O", "O", "O", "O", "O", "O", "O", "O", "O", "O", "O", "O", "O", "O", "O", "O", "O", "O", "O", "O", "O", "O", "O", "O", "O", "O", "O", "O", "O", "O", "Ga", "Ga", "Ga", "Ga", "Ga", "Ga", "Ga", "Ga", "Ga", "Ga", "Sc", "Sc", "Sc", "La", "La", "La", "La", "La", "La", "La", "La", "La", "La", "La", "La", "La"], "cell": [[5.524, 0.0, 0.0], [0.0, 5.524, 0.0], [-0.06123, 0.006946, 47.710791]], "positions": [[1.226007, 1.535993, 0.000147], [1.226007, 1.535953, 7.9787], [1.226007, 1.535913, 15.957253], [4.015701, 1.253662, 7.978453], [4.015701, 1.253622, 15.957006], [1.508299, 4.270297, 0.0001], [1.508299, 4.270257, 7.978653], [1.508299, 4.270217, 15.957206], [4.297993, 3.987966, 7.978406], [4.297993, 3.987926, 15.956959], [-0.000165, 5.52399, 1.994638], [-0.000165, 5.52395, 9.973191], [-0.000165, 5.52391, 17.951744], [2.762197, 2.76199, 1.994638], [2.762197, 2.76195, 9.973191], [2.762197, 2.76191, 17.951744], [1.508299, 1.253682, 3.989176], [1.508299, 1.253642, 11.967729], [1.508299, 1.253602, 19.946282], [4.297993, 1.535973, 3.989424], [4.297993, 1.535933, 11.967977], [4.297993, 1.535893, 19.94653], [1.226007, 3.987986, 3.989129], [1.226007, 3.987946, 11.967682], [1.226007, 3.987906, 19.946235], [4.015701, 4.270278, 3.989376], [4.015701, 4.270238, 11.967929], [4.015701, 4.270198, 19.946482], [0.000165, 5.52397, 5.983914], [0.000165, 5.52393, 13.962467], [2.761803, 2.76197, 5.983914], [2.761803, 2.76193, 13.962467], [2.761803, 2.76189, 21.94102], [0.0, 0.0, 0.0], [0.0, 5.52396, 7.978553], [0.0, 5.52392, 15.957106], [2.762, 2.76196, 7.978553], [2.762, 2.76192, 15.957106], [0.0, 5.52398, 3.989276], [0.0, 5.52394, 11.967829], [0.0, 5.5239, 19.946382], [2.762, 2.76198, 3.989276], [2.762, 2.76194, 11.967829], [2.762, 2.7619, 19.946382], [2.761964, 5.52399, 1.994638], [2.761964, 5.52395, 9.973191], [2.761964, 5.52391, 17.951744], [-5e-05, 2.76199, 1.994638], [-5e-05, 2.76195, 9.973191], [-5e-05, 2.76191, 17.951744], [2.762036, 5.52397, 5.983914], [2.762036, 5.52393, 13.962467], [5e-05, 2.76197, 5.983914], [5e-05, 2.76193, 13.962467], [5e-05, 2.76189, 21.94102], [1.233386, 1.522712, 23.607507], [1.214546, 1.524884, 31.536667], [1.195706, 1.527054, 39.465827], [4.000388, 1.236116, 24.23709], [3.981548, 1.238288, 32.16625], [3.962708, 1.240459, 40.09541], [4.005098, 1.235684, 0.313779], [1.514192, 4.28875, 23.609532], [1.495352, 4.29092, 31.538692], [1.476512, 4.293092, 39.467852], [4.281194, 4.002153, 24.239115], [4.262354, 4.004324, 32.168275], [4.243514, 4.006495, 40.097435], [4.285904, 4.001721, 0.315804], [0.410199, 0.075641, 25.877915], [0.391359, 0.077812, 33.807075], [0.372519, 0.079983, 41.736235], [2.362142, 2.822764, 25.844206], [2.343302, 2.824935, 33.773366], [2.324462, 2.827106, 41.702526], [1.104513, 1.569802, 28.195919], [1.085673, 1.571973, 36.125079], [1.066833, 1.574144, 44.054239], [3.955094, 1.127654, 27.573438], [3.936254, 1.129825, 35.502598], [3.917414, 1.131996, 43.431758], [1.540646, 4.399382, 28.202343], [1.521806, 4.401552, 36.131503], [1.502966, 4.403724, 44.060663], [4.391227, 3.957234, 27.579862], [4.372387, 3.959404, 35.509022], [4.353547, 3.961575, 43.438182], [5.104381, 5.449226, 21.968706], [5.085541, 5.451396, 29.897866], [5.066701, 5.453568, 37.827026], [5.047861, 5.455739, 45.756186], [3.133598, 2.704274, 29.931576], [3.114758, 2.706445, 37.860736], [3.095918, 2.708616, 45.789896], [-0.00471, 5.524433, 23.923311], [-0.02355, 5.526604, 31.852471], [-0.04239, 5.528775, 39.781631], [2.75729, 2.762432, 23.923311], [2.73845, 2.764604, 31.852471], [2.71961, 2.766774, 39.781631], [2.762, 2.762, 0.0], [-0.01413, 5.525518, 27.887891], [-0.03297, 5.52769, 35.817051], [-0.05181, 5.529861, 43.746211], [2.74787, 2.763519, 27.887891], [2.72903, 2.76569, 35.817051], [2.71019, 2.767861, 43.746211], [2.7955, 5.387346, 25.865865], [2.77666, 5.389517, 33.795025], [2.75782, 5.391688, 41.724185], [5.483796, 2.605381, 25.874377], [5.464956, 2.607552, 33.803537], [5.446116, 2.609722, 41.732697], [2.71908, 0.13752, 21.980756], [2.70024, 0.139691, 29.909916], [2.6814, 0.141862, 37.839076], [2.66256, 0.144033, 45.768236], [0.011944, 2.921655, 29.901404], [-0.006896, 2.923826, 37.830564], [-0.025736, 2.925997, 45.759724]]}, "structure_after_relaxing_A": {"symbols": ["O", "O", "O", "O", "O", "O", "O", "O", "O", "O", "O", "O", "O", "O", "O", "O", "O", "O", "O", "O", "O", "O", "O", "O", "O", "O", "O", "O", "O", "O", "O", "O", "O", "Ta", "Ta", "Ta", "Ta", "Ta", "Ta", "Ta", "Ta", "Ta", "Ta", "Ta", "K", "K", "K", "Na", "Na", "Na", "K", "K", "Na", "Na", "Na", "O", "O", "O", "O", "O", "O", "O", "O", "O", "O", "O", "O", "O", "O", "O", "O", "O", "O", "O", "O", "O", "O", "O", "O", "O", "O", "O", "O", "O", "O", "O", "O", "O", "O", "O", "O", "O", "O", "O", "Ga", "Ga", "Ga", "Ga", "Ga", "Ga", "Ga", "Ga", "Ga", "Ga", "Sc", "Sc", "Sc", "La", "La", "La", "La", "La", "La", "La", "La", "La", "La", "La", "La", "La"], "cell": [[5.524, 0.0, 0.0], [0.0, 5.524, 0.0], [-0.06123, 0.006946, 47.710791]], "positions": [[1.493556, 1.318473, -0.245512], [1.226007, 1.535953, 7.9787], [1.234502, 1.515599, 15.949442], [4.015701, 1.253662, 7.978453], [4.035952, 1.27366, 16.007224], [1.333523, 4.115161, -0.316911], [1.508299, 4.270257, 7.978653], [1.493459, 4.25462, 15.905765], [4.297993, 3.987966, 7.978406], [4.274502, 3.999683, 15.986666], [0.13023, 5.418681, 2.003733], [-0.000165, 5.52395, 9.973191], [0.085833, 5.427797, 17.961216], [2.590362, 2.820275, 2.00858], [2.762197, 2.76195, 9.973191], [2.621437, 2.789565, 17.96317], [1.498108, 1.237943, 4.012355], [1.508299, 1.253642, 11.967729], [1.649572, 1.152493, 20.113152], [4.285175, 1.519019, 3.889374], [4.297993, 1.535933, 11.967977], [4.421981, 1.637143, 19.713539], [1.19765, 3.977309, 4.109278], [1.226007, 3.987946, 11.967682], [1.248954, 3.991805, 20.168503], [4.013693, 4.269488, 3.95356], [4.015701, 4.270238, 11.967929], [3.929931, 4.392474, 19.947379], [-0.039212, 5.56372, 5.992375], [0.000165, 5.52393, 13.962467], [2.808026, 2.746536, 5.987897], [2.761803, 2.76193, 13.962467], [3.058334, 2.686725, 21.891312], [-0.006591, 0.041351, 0.103668], [0.0, 5.52396, 7.978553], [0.005609, 5.520399, 15.959468], [2.762, 2.76196, 7.978553], [2.753513, 2.765633, 15.960017], [8.6e-05, 5.526032, 4.042813], [-0.0, 5.52394, 11.967829], [0.000187, 5.527512, 19.970088], [2.73803, 2.774336, 3.929119], [2.762, 2.76194, 11.967829], [2.817408, 2.739715, 19.969059], [2.788373, 5.570929, 1.962768], [2.761964, 5.52395, 9.973191], [2.767763, 5.533487, 17.930442], [-0.005894, 2.81179, 2.0819], [-5e-05, 2.76195, 9.973191], [0.046293, 2.799411, 17.869241], [2.757381, 5.51879, 5.983283], [2.762036, 5.52393, 13.962467], [-0.031772, 2.746543, 5.997804], [5e-05, 2.76193, 13.962467], [0.002101, 2.661816, 22.182498], [1.513339, 1.22844, 23.752161], [1.214546, 1.524884, 31.536667], [1.197046, 1.52501, 39.484031], [4.179154, 1.393759, 24.190004], [3.981548, 1.238288, 32.16625], [3.966828, 1.242395, 40.097256], [4.331854, 1.561673, 0.148915], [1.326993, 4.067367, 23.616883], [1.495352, 4.29092, 31.538692], [1.475443, 4.29163, 39.466354], [4.046701, 4.221712, 24.094125], [4.262354, 4.004324, 32.168275], [4.24332, 4.007228, 40.092318], [4.065699, 4.284994, -0.030729], [0.347398, -0.01617, 25.875207], [0.391359, 0.077812, 33.807075], [0.35307, 0.050646, 41.729986], [2.406545, 2.832451, 25.833314], [2.343302, 2.824935, 33.773366], [2.346501, 2.841417, 41.698443], [1.076237, 1.603882, 28.123835], [1.085673, 1.571973, 36.125079], [1.025361, 1.618194, 43.960973], [3.919499, 1.103383, 27.58663], [3.936254, 1.129825, 35.502598], [3.889206, 1.085855, 43.449987], [1.569554, 4.436181, 28.182687], [1.521806, 4.401552, 36.131503], [1.558457, 4.443847, 44.02997], [4.431552, 3.92263, 27.595535], [4.372387, 3.959404, 35.509022], [4.403782, 3.921626, 43.531069], [5.267567, 5.653428, 21.889637], [5.097137, 5.460032, 29.891387], [5.066701, 5.453568, 37.827026], [5.182379, 5.603699, 45.736191], [3.125865, 2.704891, 29.925866], [3.114758, 2.706445, 37.860736], [3.026049, 2.670526, 45.775365], [0.01822, 5.497876, 23.920148], [-0.02355, 5.526604, 31.852471], [-0.047336, 5.525885, 39.773715], [2.741907, 2.725233, 23.897233], [2.73845, 2.764604, 31.852471], [2.725023, 2.767985, 39.777775], [2.790193, 2.796601, 0.076061], [-0.023096, 5.53551, 27.870663], [-0.03297, 5.52769, 35.817051], [-0.026791, 5.521926, 43.716816], [2.756285, 2.780801, 27.872716], [2.72903, 2.76569, 35.817051], [2.707746, 2.750975, 43.748666], [2.758598, 5.472459, 25.856421], [2.77666, 5.389517, 33.795025], [2.749778, 5.388624, 41.714577], [5.50672, 2.705471, 25.802205], [5.464956, 2.607552, 33.803537], [5.456194, 2.608864, 41.732513], [2.756075, -0.0898, 22.181507], [2.70511, 0.147471, 29.902907], [2.6814, 0.141862, 37.839076], [2.722599, 0.063171, 45.751379], [0.015042, 2.926503, 29.877294], [-0.006896, 2.923826, 37.830564], [-0.061575, 2.816689, 45.757464]]}}, "run_times": ["r²SCAN relaxation of a strained layer in the DFT code, 4 runs (20 atoms): 28 to 77 s each on 16 vCPUs (AMD EPYC, Intel Xeon).", "r²SCAN bands and permittivity of a strained layer in the DFT code, 2 runs (20 atoms): 77 to 89 s each on 16 vCPUs (AMD EPYC).", "r²SCAN, HSE06, dielectric-dependent hybrid and spin–orbit levels of a strained layer in the DFT code, 2 runs (20 atoms): 134 to 452 s each on 16 vCPUs (Intel Xeon).", "r²SCAN relaxation of the superlattice (120 atoms): 262 s on 16 vCPUs (AMD EPYC)."]}